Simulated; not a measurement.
{"formula": "ZrPd3", "space_group": "P6_3/mmc", "property": "phonon-limited electrical resistivity", "method": {"name": "Harmonic phonons and their coupling to the electrons by linear response in r²SCAN, without spin–orbit coupling, and then the Boltzmann equation, whose result our own script scales to the converged plasma energy", "program": "dft", "known_error": "In our tests it gave 0.35 to 1.6 times the measured resistivities of 37 compounds, and typically 0.85 times."}, "notes": ["The mesh of phonons stands for a supercell 11 Å wide. The electrons' smearing of 0.4 eV, with which the phonons were calculated, can hide a weak charge-density wave. For the sums over the Fermi surface, the phonons and their coupling were interpolated onto a much denser mesh.", "The resistivity that is given without an axis is the inverse of the conductivity's mean over directions, the mean free path is a mean too, and the plasma energy a root mean square.", "In our tests on 20 superconductors, λ in r²SCAN was typically 1.5 times the value inferred from experiment."], "values": {"resistivity_300K_microohm_cm": 15, "resistivity_by_axis_300K_microohm_cm": {"a": 16, "c": 13}, "resistivity_rise_300K_percent_per_K": 0.36, "resistivity_77K_microohm_cm": 2.3, "resistivity_of_8nm_wire_along_best_of_three_axes_300K_microohm_cm": 51, "current_weighted_mean_free_path_300K_nm": 30, "drude_lifetime_300K_fs": 38, "electronic_thermal_conductivity_by_wiedemann_franz_300K_W_per_m_K": 49, "plasma_energy_eV": 2.9, "plasma_energy_by_axis_eV": {"a": 2.8, "c": 3.2}, "root_mean_square_fermi_speed_1e6_m_per_s": 0.51, "states_of_both_spins_at_fermi_level_per_eV_per_atom": 0.2, "electron_phonon_coupling_lambda": 0.12, "transport_electron_phonon_coupling": 0.12, "phonon_energy_below_which_half_of_the_transport_coupling_lies_meV": 18, "phonon_energy_below_which_half_of_the_resistivity_at_77K_lies_meV": 16}, "structure": {"cell": {"a": 5.643, "c": 9.282}, "sites": [["Zr", "2a", 0, 0, 0], ["Zr", "2c", "1/3", "2/3", 0.25], ["Pd", "6g", 0.5, 0, 0], ["Pd", "6h", 0.8304, 0.6608, 0.25]], "relaxed_in": "r²SCAN", "starting_structure": "a measured one from the Crystallography Open Database"}, "ground_state": {"method": "r²SCAN", "program": "dft", "energy_above_hull_meV_per_atom": 0, "magnetic_order": "none"}, "notes_on_the_results": {"notes": ["In μΩ cm, the resistivity is 1207 times the transport coupling, λ_tr, over the square of the plasma energy in eV, times 0.96 for how fully 300 K excites the phonons, and times 0.95 for the rest: the current favours the states that scatter least, and the bands change within kT of the Fermi level. The rise with temperature and the value at 77 K are by Ziman's formula, which at 77 K lay 10 to 80% above the full Boltzmann equation in our tests.", "The wire is a square one along c, the best of three directions at right angles, whose walls scatter every electron diffusely. Wires in other directions may differ: in our two tests on cubic metals, they gave up to 7% more in NiAl, and about twice as much in ReO₃.", "The mean free path isn't scaled to the converged plasma energy, and its convergence with the mesh for the Fermi surface wasn't checked. With an eighth of the points on the mesh for the Fermi surface, the resistivity comes out 3% lower, and changes by up to 4% along single directions, and the wire's differs by 4%. The full mesh's density of states is within 3% of the converged one. The phonons' own mesh wasn't refined."]}, "run_times": {"this_property": ["r²SCAN single point, 2 runs (16 atoms): 8 s (48 k-points) and 28 s (486 k-points) on 4 vCPUs (AMD EPYC).", "r²SCAN relaxation (16 atoms, 196 k-points, 3 steps): 9 s on 16 vCPUs (AMD EPYC).", "r²SCAN DFPT electron–phonon coupling with its ground state, Boltzmann resistivity and Eliashberg equations (16 atoms, 6×6×6 k-mesh, 2×2×2 q-mesh, 16×16×16 fine k- and q-mesh): 2.9 h on 60 vCPUs (Intel Xeon).", "Together these used 176 vCPU-hours."]}}